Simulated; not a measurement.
{"formula": "BaAg2GeS4", "space_group": "I-42m", "property": "vacancy", "of": {"defect": "Ag vacancy", "charge": 0}, "method": {"name": "r²SCAN supercell, relaxed in a fixed cell", "program": "dft", "known_error": "In 25 pure metals the vacancy's energy was 0.3 eV from the measured one on average and up to 1.1 eV off, and five vacancies other than O's in compounds with a gap were 0.2 to 1.1 eV too low; no alloy or metallic compound was checked, and of magnetic compounds only two oxides, whose O vacancies were 0.3 and 0.9 eV too high."}, "notes": ["It is in a supercell of 64 atoms that repeats every 12.6 Å.", "In the compound the chemical potential of Ag is at most its element's, and wherever it is lower, the vacancy costs less by as much.", "This functional tends to spread holes that may really be localised, with a distortion and a deep level, and no starting structure was made to localise a single one.", "Only the neutral defect was calculated, though in a crystal with a gap a charged one may cost less.", "The remaining notes are on the crystal's structure and ground state.", "r²SCAN puts Cu's and Ag's filled d levels too high, so such a compound's gap is typically 0.6 to 1.1 eV too narrow, and can close."], "caution": "Some of these results are doubtful; see the notes after them.", "structure": {"cell": {"a": 6.827, "c": 8.137}, "sites": [["Ag", "4d", 0, 0.5, 0.25], ["Ba", "2a", 0, 0, 0], ["Ge", "2b", 0, 0, 0.5], ["S", "8i", 0.189, 0.189, 0.3447]], "relaxed_in": "r²SCAN", "starting_structure": "a measured one from the Crystallography Open Database"}, "values": {"formation_energy_with_its_atom_put_in_its_element_eV": 0.26, "the_same_with_no_atom_moved_eV": 0.46, "element_as": "fcc Ag (space group Fm-3m)", "change_of_net_moment_muB": null}, "ground_state": {"method": "r²SCAN", "program": "dft", "energy_above_hull_meV_per_atom": 0, "magnetic_order": "none"}, "notes_on_the_results": {"notes": ["Relaxing moves the nearest atoms: 4 S by under 0.01 Å. The distances that shorten by 0.4 Å or more, to under 3.6 Å, are 4 Ag–Ag from 4.07 to 3.41 Å.", "It has no moment in this cell, where both spins share an odd number of electrons equally, though a lone vacancy would have at least one unpaired. The crystal's gap in r²SCAN is 1.05 eV, and the vacancy leaves 1.0 holes in the valence band or near it. Electrons or holes crowd the band of so small a cell, and an estimate of that, 0.19 eV, has been taken off the energy. Even so, the vacancy's energy can lie 0.5 eV from a lone one's.", "A learned potential (PET-OMat) gave DFT its first guess. It finds the crystal itself ready to distort, which may be its own error, so it didn't look for other minima, and one may be lower. From the undistorted crystal, DFT reached the same energy."]}, "run_times": {"this_property": ["The learned potential PET-OMat, relaxations of a supercell with a vacancy (63 atoms, 1 defect position): 51 s on 16 vCPUs (AMD EPYC).", "r²SCAN relaxation in a fixed cell, 3 runs (4 k-points): from 23 s (63 atoms, 6 steps) to 41 s (63 atoms, 10 steps) on 16 vCPUs (AMD EPYC), summing to 94 s.", "r²SCAN single point, 5 runs (63 atoms): from 22 s (16 k-points) to 31 s (4 k-points, spin-polarised) on 16 vCPUs (AMD EPYC), summing to 2.2 min.", "r²SCAN single point, 2 runs: 9 s (8 atoms, 128 k-points) and 49 s (63 atoms, 4 k-points) on 4 vCPUs (AMD EPYC).", "r²SCAN single point (8 atoms, 32 k-points): 7 s on 4 vCPUs (Intel Xeon 6975P-C).", "Together these used 79 vCPU-minutes.", "Its runs, timed or not, include those on the perfect crystal, but not any shared ones behind its element's energy."]}}